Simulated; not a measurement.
{"step": "H2* → 2 H*", "covered_by": "cymene*, 2 in the cell, or 1.3 a nm²", "abbreviations": {"cymene": "p-cymene, C10H14"}, "face": "Ru(0001)", "about": "Part of a network of reactions for the thermal atomic layer deposition of Ru on itself. The slab was cut from the crystal at rev-vdW-DF2's lattice (a = 2.711, c = 4.276 Å), and is 6.4 Å thick, with its lowest 50% of atoms held. In rev-vdW-DF2's tests of this slab with Cl, CO and an adatom, a finer k-mesh than the energies' moved an energy of adsorption by up to 0.01 eV (0.5%), a wider cell (where the site was the same) by 0.01 eV (0.6%), and more held layers by 0.07 eV (3.3%), where the percentages are of those energies' mean size.", "method": "Plane-wave PAW DFT in our DFT code. rev-vdW-DF2 made the structures and vibrations, from starts that learned potentials proposed, and r²SCAN+rVV10, optB88-vdW and RPBE are single points on those structures. optB88-vdW is close kin to rev-vdW-DF2, so their agreement shows little. RPBE has no dispersion, so it binds large fragments too weakly, to the slab and to each other. A star marks what is adsorbed. Energies are electronic, with no zero-point energy unless they say so. PET-MAD ran with D3 dispersion. The slab is Ru100, with its lowest 50 atoms held, in a cell of 1.59 nm² by 25 Å, with a dipole correction. Its k-mesh is 2×2 shifted for structures and 3×3 shifted for energies, which are extrapolated from a Gaussian smearing of 0.2 eV. Each energy had a search for lower electronic states. rev-vdW-DF2's also tested for a magnet, and the other methods have spin only where it found one. In a bond or a structure the slab's atoms are marked (s) and the layer's (l), and z is from the slab's highest atom under the layer alone. Atoms count as bonded within 1.22 times the sum of their covalent radii plus 0.1 Å, and hollows of different stacking aren't told apart. Wavenumbers are with the slab held still, so by the reduced mass the stretch of a bond to one of its atoms is too low, by up to about half where that atom is much the lighter. The layer is held still too, so the stretch of a heavy atom's bond to one of its light atoms can be several times too low. The layer's copies are spectators, and whatever the equation names is added to them. Every structure has that same count, which stay whole on the slab but are arranged anew, and its energy is taken against the layer alone, as its own search arranged it, which needn't be the lowest way. What is added can squeeze the spectators into the rest of a small cell, which can cost more than on a wide face at this coverage. Only a metal atom that is added, bare or in a complex, may bond to spectators, and not if one of its ligands is their like. Any other bond to one counts as another species, and so as another step. Whether such a layer would form, or last at a process's temperature, isn't tested here. Each reactant and product is at its lowest found, in a cell of its own with the whole layer. But H2* was sought by landing the free molecule, so a lower form may lie behind a barrier. A path may pass through such a form, and the values still count from the given one.", "the_layer_alone_in_rev-vdW-DF2": {"copies_by_their_bonds": {"C to 1 Ru (×5); H to 1 Ru": 2}}, "search": "The learned potential PET-MAD began 18 scans and 40 guesses with the bonds half made, tried tops in 64 further arrangements of the spectators, and refined the lowest. DFT tried 3 of its lowest paths, and a lower one may exist. Moves between sites, of the spectators too, are taken to be faster than the step.", "known_errors": ["Against 15 barriers of small molecules on Ru, Rh, Ir and NiAl, derived from measurements (three are those of functionals that match molecular beams, one of them RPBE), the mean absolute error was 0.41 eV (46% of the mean size) in rev-vdW-DF2, 0.50 (55%) in r²SCAN+rVV10, 0.35 (39%) in optB88-vdW and 0.16 (18%) in RPBE. On average rev-vdW-DF2 put the 7 from the gas 0.56 eV (77%) too low, the 5 splittings on the surface 0.29 eV (31%) too low and the 3 recombinations 0.28 eV (22%) too high. In rev-vdW-DF2, 29 differences between them of over 0.2 eV (0.87 on average) were 58% off, and 86% had the right sign. So rev-vdW-DF2 missed our pass mark (0.2 eV and 25%, with differences under 50% off and 85% right in sign). RPBE met it. Trends between faces are barely tested. No measured case had a halogen, a precursor or a large ligand, or was on Mo or a silicide.", "That check is of clean faces. Among spectators only two values were checked, water's binding among O on Ru and CO's barrier to burning among O on Rh (with 0.44 of a layer, against the measured 0.5), and the mean absolute error was 0.18 eV (20% of the mean size) in rev-vdW-DF2, 0.33 (37%) in r²SCAN+rVV10, 0.18 (21%) in optB88-vdW and 0.27 (30%) in RPBE. These are too few for a pass.", "A lower arrangement may exist. A fragment that is no step's reactant has seldom had such a start.", "Of 161 random states and tops on covered faces, a search twice as long from another seed found one lower by over 0.1 eV for 29 (18%), by 1.12 eV at most, and only a higher one for 25. It found one for 1 of the 2 that had none.", "In 14 random cases with no spin in the narrower cells, VASP's r²SCAN+rVV10 gave the saddles' heights over their two ends within 0.008 eV of this program's on average (1.0% of their mean size), and 0.04 eV at worst."], "outcome": "The top is a saddle that was converged on DFT's forces, with a negative curvature along its mode. DFT relaxations from its two sides gave the structures before and after it. Those could stop at 0.05 eV/Å, so either may be a shelf and no true minimum.", "top_above_the_reactants_eV": {"covered": {"rev-vdW-DF2": -0.04, "r²SCAN+rVV10": -0.06, "optB88-vdW": -0.03, "RPBE": -0.05, "range": "0.03 eV, of values near zero (0.03 eV without RPBE)"}, "clean": {"rev-vdW-DF2": 0.04, "r²SCAN+rVV10": 0.02, "optB88-vdW": 0.05, "RPBE": 0.04}}, "top_above_the_free_molecule_eV": {"covered": {"rev-vdW-DF2": -0.46, "r²SCAN+rVV10": -0.64, "optB88-vdW": -0.37, "RPBE": -0.21, "range": "0.43 eV, 102% of their mean size (0.27 eV without RPBE)", "signs": "agree"}, "clean": {"rev-vdW-DF2": -0.49, "r²SCAN+rVV10": -0.67, "optB88-vdW": -0.39, "RPBE": -0.25}}, "top_above_the_products_eV": {"covered": {"rev-vdW-DF2": 0.79, "r²SCAN+rVV10": 0.82, "optB88-vdW": 0.76, "RPBE": 0.73, "range": "0.09 eV, 12% of their mean size (0.06 eV without RPBE)"}, "clean": {"rev-vdW-DF2": 0.75, "r²SCAN+rVV10": 0.79, "optB88-vdW": 0.72, "RPBE": 0.7}}, "reaction_energy_eV": {"covered": {"rev-vdW-DF2": -0.84, "r²SCAN+rVV10": -0.88, "optB88-vdW": -0.79, "RPBE": -0.78, "range": "0.10 eV, 12% of their mean size (0.09 eV without RPBE)", "signs": "agree"}, "clean": {"rev-vdW-DF2": -0.71, "r²SCAN+rVV10": -0.77, "optB88-vdW": -0.67, "RPBE": -0.66}}, "rise_of_the_top_from_the_clean_face_eV": {"rev-vdW-DF2": 0.03, "r²SCAN+rVV10": 0.03, "optB88-vdW": 0.02, "RPBE": 0.04, "range": "0.02 eV, of values near zero (0.01 eV without RPBE)", "signs": "too near zero to tell"}, "rates": {"about": "By transition-state theory, at kT/h over the highest in free energy of the top and the two sides, with no tunnelling, diffusion or count of equivalent paths. Where two fragments meet, a constant is per site, and is to be multiplied by both coverages. The adsorbate's atoms vibrate harmonically on a rigid slab, with imaginary modes and those under 50 cm⁻¹ raised to that, which understates the entropy of what is loosely bound. They leave out the layer's own vibrations and the entropy of its arrangements.", "°C": [200, 300, 400], "forward": "In every method its free energy only falls, so it's at the theory's ceiling of kT/h, about 1e13 per s.", "backward": {"rev-vdW-DF2_zero_point_change_to_the_top_eV": -0.06, "rev-vdW-DF2_prefactor_over_the_top_at_300_°C_per_s": "1.0e+14", "log10_rate_constant_per_s": {"rev-vdW-DF2": [4.9, 6.6, 7.8], "r²SCAN+rVV10": [4.4, 6.2, 7.4], "optB88-vdW": [5.3, 7.0, 8.1], "RPBE": [5.5, 7.1, 8.2], "range": [1.1, 0.9, 0.8], "range_without_RPBE": [0.9, 0.8, 0.7]}}, "from_the_gas": {"about": "Of an ideal gas that is trapped at every collision, and then either leaves or takes this step, on 15 sites a nm². It assumes a free way to where the path begins, which may be a ready hole in the layer, so the real chance may be orders of magnitude lower.", "collisions_per_site_and_s_at_10_Pa": [57000.0, 52000.0, 48000.0], "log10_chance_per_collision_if_the_way_in_is_free": {"rev-vdW-DF2": [0.0, 0.0, 0.0], "r²SCAN+rVV10": [0.0, 0.0, 0.0], "optB88-vdW": [0.0, 0.0, 0.0], "RPBE": [-0.2, -0.3, -0.3], "range": [0.2, 0.3, 0.3], "range_without_RPBE": [0.0, 0.0, 0.0]}}}, "in_rev-vdW-DF2": {"apart": {"H2*": "H to 1 Ru (×2)", "H*": "H to 3 Ru"}, "along_the_path": {"before": {"eV_against_the_top_on_the_structures_mesh": -0.01, "parting_H1–H2_Å": 0.96, "bonded": "H to 1 Ru (×2)"}, "top": {"eV_against_the_top_on_the_structures_mesh": 0.0, "parting_H1–H2_Å": 1.11, "bonded": "H to 1 Ru (×2)"}, "after": {"eV_against_the_top_on_the_structures_mesh": -0.72, "parting_H1–H2_Å": 3.13, "bonded": "H to 3 Ru (×2)"}}, "at_the_top": {"bonds_to_the_slab_Å": {"H1–Ru(s)": [1.67], "H2–Ru(s)": [1.67]}, "bader_charge_e": -0.14, "bader_charges_e": {"H1": -0.07, "H2": -0.07}, "work_function_eV": {"the_layer_alone": 3.63, "with_it": 3.58}, "wavenumbers_cm-1": "644i 131 197 305 1833 1890", "to_the_nearest_spectators_Å": ["H2–H(l) 2.76", "H1–H(l) 3.91"], "structure_Å": "H1 0.00 0.00 1.52; H2 0.09 1.11 1.61; Ru(s) -0.02 0.69 0.00; H(l) -1.89 2.76 2.60; H(l) 2.43 -2.13 3.72"}}, "notes": ["Some of the clean face's values are from a cell of another width.", "Where a top lies below the reactants or the products, the barrier is only the rise to the higher of those."], "doubts": ["The barrier to getting through the layer from the gas has no estimate here, and may be what limits this step.", "Some of these results are doubtful; see the notes after them."], "notes_on_the_results": {"doubts": ["In rev-vdW-DF2 1 of 5 starts of H2* didn't stay as they were. The lowest of those became 2 H*, 0.66 eV below the given state, which may be short-lived.", "On PET-MAD 9 of 40 starts of H2* on the clean face broke up, so it may split as it lands. Its state is only the lowest that stayed whole."]}, "run_times": ["a search for a fragment's layers with the learned potential PET-MAD (244 atoms): 3,726 s on 16 vCPUs (AMD EPYC).", "anneals by molecular dynamics, and relaxations with a learned potential, and not DFT (148 atoms): 156 s on one shared H100.", "relaxations with a learned potential, and not DFT (148 atoms): 2 s on one shared H100.", "rev-vdW-DF2 relaxation of a slab in our DFT code, 4 runs (148 atoms): 346 to 964 s each on 16 vCPUs (AMD EPYC).", "rev-vdW-DF2 single point on a slab in our DFT code, with a search for lower electronic states, 3 runs (148 to 150 atoms): 169 to 2,042 s each on 16 vCPUs (AMD EPYC, Intel Xeon).", "a search for a fragment's poses with the learned potential PET-MAD (102 atoms): 235 s on 16 vCPUs (AMD EPYC).", "a search for a step's saddles with the learned potential PET-MAD, 2 runs (102 to 150 atoms): 951 to 1,724 s each on 16 vCPUs (AMD EPYC).", "a search for a fragment's poses among spectators with the learned potential PET-MAD (150 atoms): 1,364 s on 16 vCPUs (Intel Xeon).", "rev-vdW-DF2 search for a saddle and its ends in our DFT code, with the learned potential PET-MAD choosing the steps (150 atoms): 9,854 s on 16 vCPUs (Intel Xeon).", "r²SCAN+rVV10 single point on a slab in our DFT code, with a search for lower electronic states, 2 runs (148 to 150 atoms): 504 to 554 s each on 16 vCPUs (AMD EPYC, Intel Xeon).", "optB88-vdW single point on a slab in our DFT code, with a search for lower electronic states, 2 runs (148 to 150 atoms): 103 to 113 s each on 16 vCPUs (AMD EPYC).", "RPBE single point on a slab in our DFT code, with a search for lower electronic states, 2 runs (148 to 150 atoms): 88 to 124 s each on 16 vCPUs (AMD EPYC).", "rev-vdW-DF2 force constants of an adsorbate by finite differences in our DFT code (150 atoms): 484 s on 16 vCPUs (AMD EPYC)."]}